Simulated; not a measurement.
{"formula": "Mn4SnS8", "space_group": "R-3m", "property": "plasma frequency and Fermi velocity", "method": {"name": "r²SCAN", "program": "The DFT code and BoltzTraP2 26.3.1", "known_error": "In our tests on 28 metals, its plasma frequencies missed the measured ones by 13% in the median and were mostly too high, most of all in the magnets Fe and FeSn, at 1.7 and 2.6 times the measured."}, "notes": ["BoltzTraP2 interpolated the bands from 231 irreducible k-points. The sums over the Fermi surface are at 300 K, without spin–orbit coupling. The plasma frequency is Drude's, unscreened. All electrons are taken to have one mean free path λ, which isn't calculated. Correlations that make electrons heavier are left out.", "These are the figures of the magnetic order that is given, and can change much with that order.", "The remaining notes are on the crystal's structure and ground state.", "Without a U, r²SCAN can turn an insulating sulfide or selenide with moments into a metal, as r²SCAN did GaV₄S₈ in our tests, though most such metals had no gap in HSE06 either.", "r²SCAN can give a metal moments that are too large, or that the real one lacks, and can choose the wrong order."], "values": {"plasma_frequency_eV": 2.27, "rms_fermi_velocity_1e5_m_per_s": 2.98, "resistivity_times_mean_free_path_1e-16_ohm_m2": 30.8, "lowest_plasma_frequency_eV": 2.18, "highest_plasma_frequency_eV": 2.32, "resistivity_times_mean_free_path_along_best_axis_1e-16_ohm_m2": 28.6, "resistivity_times_mean_free_path_along_worst_axis_1e-16_ohm_m2": 36.3, "spin_polarisation_of_current_percent": 83}, "structure": {"cell": {"a": 6.968, "c": 19.128}, "sites": [["Mn", "3a", 0, 0, 0], ["Mn", "9e", 0.5, 0, 0], ["Sn", "3b", 0, 0, 0.5], ["S", "6c", 0, 0, 0.2668], ["S", "18h", 0.1637, 0.8363, 0.596]], "relaxed_in": "r²SCAN", "starting_structure": "a calculated one from the Alexandria database"}, "ground_state": {"method": "r²SCAN", "program": "dft", "energy_above_hull_meV_per_atom": 66, "magnetic_order": "ferromagnetic"}, "notes_on_the_results": {"notes": ["The plasma frequency is 2.32 eV in the ab plane and 2.18 along c, with a root mean square of 2.27.", "The resistivity times λ is 28.6 × 10⁻¹⁶ Ω m² in the ab plane and 36.3 along c, with a harmonic mean of 30.8.", "The mean plasma frequency is 2.18 eV for the majority spin and 0.66 eV for the minority spin, which add in squares. In these sums the two spins have 0.45 and 0.01 states per eV and atom, with root-mean-square velocities of 2.89 and 5.84 × 10⁵ m/s. With one relaxation time, the current's spin polarisation is 83%, in favour of the majority spin."]}, "run_times": {"this_property": ["r²SCAN single point with band energies, 5 runs (13 atoms, 7×7×7 k-mesh, spin-polarised): from 18 s (bands at 40 k-points) to 40 s (bands at 320 k-points) on 16 vCPUs (AMD EPYC), summing to 2.5 min.", "BoltzTraP2, band interpolation and Boltzmann transport, 3 runs (13 atoms): from 4 s (10 bands, 40 irreducible k-points) to 5 s (11 bands, 231 irreducible k-points) on 4 vCPUs (AMD EPYC), summing to 14 s.", "Together these used 40 vCPU-minutes."]}}